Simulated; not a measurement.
{"formula": "Ca6Ni2Au", "space_group": "Immm", "property": "optical response and colour of a metal", "method": {"name": "r²SCAN", "program": "dft", "known_error": "In our tests on 21 metals, its reflectance near 633 nm missed the measured one by 4 percentage points in the median, but by 19 to 28 in copper, TiN and AuAl₂, and in an earlier test by 38 in VN."}, "notes": ["The spectrum is that of independent particles, without local fields or spin–orbit coupling. The free electrons' damping isn't calculated, but taken as 0.1 eV. The transitions between bands are smeared by 0.1 eV, and their lifetimes, which would smooth peaks and dips, are left out.", "A reflectance is a flat surface's at normal incidence, and the colour is that of its mirror reflection in daylight. They and ε are means over polarisations. The film is free-standing and has that mean ε, and the sunlight is AM1.5G. The sphere is far smaller than the wavelength, and a value for a range is a mean over photon energy.", "The lowest plasmon is taken as the first energy at which ε₁ rises through zero with an ε₂ under 2, or under 5 if that zero is sharp. The strongest peak of energy loss can lie far higher. Over 8 eV ε₁ often grazes zero, so the plasmon can be many eV wide, and another zero could have counted. Its energy hasn't been tested against measurement."], "values": {"unscreened_plasma_energy_of_free_electrons_eV": 2.43, "polarisation_of_plasmon_and_onset": "none, as they are those of the mean ε", "lowest_plasmon_eV": 10.01, "interband_onset_eV": null, "reflectance_percent": {"450 nm": 55, "550 nm": 55, "633 nm": 60, "650 nm": 62}, "permittivity_at_633_nm": {"ε1": -7.0, "ε2": 10}, "interband_ε2": {"0.5 eV": 68, "0.75 eV": 57, "1 eV": 30, "1.25 eV": 20, "1.5 eV": 17, "2 eV": 9.7, "3 eV": 5.0, "5 eV": 3.2}, "plasmonic_quality_−ε1/ε2_at_633_nm": 0.69, "colour_CIELAB": {"L*": 80, "a*": 2, "b*": 1, "C*": 3}, "sunlight_absorbed_by_an_opaque_piece_percent": 37, "daylight_through_a_10_nm_film_percent": 40, "width_of_hyperbolic_range_eV": 0.0, "absorption_of_a_small_sphere_in_water_um2_per_um3": {"400 to 700 nm": 34, "700 to 1350 nm": 6.7}, "mean_interband_ε2_from_800_to_2500_nm": 36}, "structure": {"cell": {"a": 9.609, "b": 9.891, "c": 10.369}, "sites": [["Ca", "8l", 0, 0.3026, 0.2248], ["Ca", "8m", 0.1953, 0, 0.1745], ["Ca", "8n", 0.2882, 0.3203, 0], ["Ni", "4g", 0, 0.1181, 0], ["Ni", "4i", 0, 0, 0.3901], ["Au", "2b", 0, 0.5, 0.5], ["Au", "2d", 0.5, 0, 0.5]], "relaxed_in": "r²SCAN", "starting_structure": "a calculated one from the Alexandria database"}, "ground_state": {"method": "r²SCAN", "program": "dft", "energy_above_hull_meV_per_atom": 81, "magnetic_order": "none"}, "notes_on_the_results": {"notes": ["With the transitions between bands, the lowest plasmon lies at 10.01 eV, where the mean ε₁ rises through zero and ε₂, with the free electrons' part, is 0.63.", "The mean ε₂ of the transitions between bands is already over 1 at 0.3 eV, the lowest energy that is looked at, so no onset is given. A clear window, in which it stays under 1 just above the plasmon, is looked for only where the plasmon lies under 5 eV.", "At 633 nm, depending on the polarisation, it reflects 57% along a, 58% along b and 65% along c, a contrast of 8 points.", "Between 0.5 and 5 eV, a small sphere of it in water absorbs with its most prominent peak at 3.80 eV, where its cross-section for each volume is 97 μm² per μm³ and ε is −2.3 + 3.1i for the polarisation that absorbs most. The sphere's plasmon needs ε₁ near −3.5 and a small ε₂.", "From 5.95 eV to 6.14 eV, ε₁ is negative for one polarisation and positive for another. But to count as hyperbolic it has to be larger in size than ε₂ in both, and no such range is 0.05 eV wide. Within that stretch it comes nearest at 6.04 eV, where ε is −0.29 + 2.5i along a, 0.11 + 2.4i along b and −0.47 + 2.6i along c."]}, "run_times": {"this_property": ["r²SCAN single point with independent-particle optics (18 atoms, 5×5×5 k-mesh, 331 bands, k·p interpolation between the k-points): 2.6 min on 16 vCPUs (Intel Xeon)."]}}